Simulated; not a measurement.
{"formula": "CsCuTe3", "space_group": "C2/c", "property": "Bader charges", "method": {"name": "r²SCAN+rVV10, with Bader's analysis of the density", "program": "our DFT code", "known_error": "In our tests on over 100 crystals, our DFT code's and VASP's mean charges of an element differed by 0.01 e in the median, and by about 0.3 e at most, in perchlorates, where our DFT code's match a calculation with all the electrons."}, "notes": ["Sites are numbered by element in the order of the structure's list, and are given only where an element's atoms differ by 0.05 e or more.", "A Bader charge is not an oxidation state: in a salt it's usually smaller, and in an alloy it also counts how the atoms share the space.", "Our own script averages the atoms' charges, and gives any maximum of the density on a bond between two like atoms of a non-metal or metalloid to those atoms.", "The values leave out spin–orbit coupling.", "The remaining notes are on the crystal's structure and ground state.", "r²SCAN+rVV10 puts Cu's and Ag's filled d levels too high, so such a compound's gap is typically 0.6 to 1.1 eV too narrow, and can close."], "structure": {"cell": {"a": 7.145, "b": 12.467, "c": 8.035, "beta": 102.14}, "sites": [["Cs", "4e", 0, 0.1887, 0.25], ["Cu", "4e", 0, 0.4827, 0.25], ["Te", "4e", 0, 0.8074, 0.25], ["Te", "8f", 0.2189, 0.443, 0.0506]], "relaxed_in": "r²SCAN+rVV10", "starting_structure": "a calculated one from the Alexandria database"}, "values": {"mean_charges_e": {"Cs": 0.76, "Cu": 0.19, "Te": -0.32}, "charges_of_unlike_sites_e": {"Te1": -0.24, "Te2": -0.36}, "mean_basin_volumes_Å3": {"Cs": 37.4, "Cu": 18.1, "Te": 39.8}}, "ground_state": {"method": "r²SCAN+rVV10", "program": "our DFT code", "energy_above_hull_meV_per_atom": 60, "magnetic_order": "none"}, "run_times": {"this_property": ["Our DFT code, r²SCAN+rVV10 single point with Bader charges (10 atoms, 108 k-points): 10 s on 16 vCPUs (AMD EPYC)."]}}